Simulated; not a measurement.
{"formula": "Cu2Ga2TeS3", "space_group": "C2", "property": "point defect", "of": {"defect": "N on S's site", "site": ["S", "2b", 0, 0.78, 0.5]}, "method": {"name": "DD-RSH-CAM supercell at one k-point, with the atoms held where r²SCAN left them after a search in PBEsol, and corrected for its size", "program": "VASP 6.6.1, with our DFT code for the band gap and the permittivities, our DFT code for the step to the valence-band top, and pydefect 0.10.1 for the correction", "known_error": "Four deep acceptors' levels were 0.4 to 1.2 eV deeper than measured. Any check of this hybrid's levels against measurement, here or in the notes, used r²SCAN's step from the supercell's highest filled level to the valence-band top. None was repeated with the hybrid's own step, which is used here. That step is calculated in our DFT code, and is taken to be the same in VASP."}, "notes": ["Charges from +1 to −1 were calculated, in a supercell of 48 atoms whose images lie 10.3 Å apart. There, at one mean-value k-point, away from Γ, VASP relaxed eleven defect structures with PBEsol, and then, with r²SCAN, the best at each charge that the defect held. A relaxation stops, often at its first step in the second functional, once it is predicted to gain under 4 meV more in the first or 8 meV in the second, and that gain is counted. One that runs out of steps may have up to 50 meV left. The size correction (after Kumagai and Oba) uses a static permittivity of 10.7 to 11.6 by axis. Of two sites it is on the one that is lowest at a charge of −1, by 0.15 eV in PBEsol. Its other charges were started only there, and on another site its levels may differ.", "Only the nearest neighbours are listed, so longer bonds may be left out.", "The remaining notes are on the crystal's structure and ground state.", "r²SCAN puts Cu's and Ag's filled d levels too high, so such a compound's gap is typically 0.6 to 1.1 eV too narrow, and can close."], "caution": "Some of these results are doubtful; see the notes after them.", "values": {"host_band_gap_eV": 2.23, "stable_charges": [0, -1], "transition_levels": [{"charges": "0/-1", "above_valence_band_eV": 0.84, "below_conduction_band_eV": 1.39}]}, "structure": {"cell": {"a": 12.141, "b": 5.484, "c": 5.513, "beta": 116.31}, "sites": [["Cu", "4c", 0.1382, 0, 0.8629], ["Ga", "4c", 0.1301, 0.5417, 0.3961], ["Te", "2a", 0, 0.2593, 0], ["S", "2b", 0, 0.78, 0.5], ["S", "4c", 0.25, 0.2769, 0.746]], "relaxed_in": "r²SCAN", "starting_structure": "a calculated one from the Open Quantum Materials Database"}, "ground_state": {"method": "r²SCAN", "program": "our DFT code", "energy_above_hull_meV_per_atom": 42, "magnetic_order": "none"}, "notes_on_the_results": {"notes": ["VASP then ran DD-RSH-CAM on two of the defect's structures and on the perfect cell, with the atoms held. Those are the states that were stable in r²SCAN or might become so, and the hybrid hasn't tested any other charge. The valence-band top is the perfect cell's highest level, moved by DD-RSH-CAM's own step from its k-point to the true top, and the gap of 2.2 eV is DD-RSH-CAM's by our DFT code. These values leave out spin–orbit coupling, which narrows the ground state's gap by 0.02 eV. The step from the perfect cell's highest filled level to the valence-band top is 0.12 eV, by two DD-RSH-CAM runs in our DFT code on r²SCAN's structures: the perfect supercell at its one k-point, and the crystal's own cell on a k-mesh. Having only one k-point shifts that level, usually downwards through the exact exchange, and counting the step from it cancels that error. DD-RSH-CAM's share of exact exchange falls from 100% at short range to 12% at long range, which is the inverse of the crystal's electronic permittivity, and is half way between at 0.4 Å. In our tests DD-RSH-CAM gives Cu₂O its measured gap, but makes those of CuCl, CuBr and CuI 0.5 to 0.8 eV too wide.", "As the Fermi level rises through the gap, the defect's charge goes from 0 to −1. (0/−1) lies 0.84 eV above the valence-band top and 1.39 eV below the conduction-band bottom. No positive state was found to be stable in the gap.", "Counting from the valence-band top, the study from r²SCAN's energies, in HSE06's gap of 1.8 eV, has (0/−1) shallow, about 0.054 eV from the valence-band top by a hydrogen-like model.", "At a charge of −1, it has 2 Ga at 1.90 Å and 2 Cu at 2.00 Å, where S had 2 Cu at 2.30 Å and 2 Ga at 2.31 Å. At a charge of 0, with one unpaired electron and 88% of the atoms' spin on one Cu, it has 2 Ga at 1.92 Å and 2 Cu at 1.98 Å, where S had 2 Cu at 2.30 Å and 2 Ga at 2.31 Å.", "At a charge of 0, DD-RSH-CAM leaves a force of 1.2 eV/Å, net of any in the perfect cell, on an atom, so that state might gain up to some tenths of an eV by relaxing."]}, "run_times": {"this_property": ["Our DFT code, r²SCAN DFPT permittivity and Born charges with their ground state (8 atoms, 128 k-points, 432-point k-mesh for the density and further k-points of its own for the field's response): 2.0 min on 16 vCPUs (AMD EPYC).", "Our DFT code, RPA@r²SCAN dielectric matrix at one q-point with its ground state (8 atoms, 4 k-points, 686 empty bands, 150 eV screening cutoff): 11 s on 16 vCPUs (AMD EPYC).", "Our DFT code, DD-RSH-CAM single point (8 atoms, 5×5×5 k-mesh): 2.2 min on 16 vCPUs (AMD EPYC).", "Our DFT code, DD-RSH-CAM's screened stand-in single point with band energies (8 atoms, 5×5×5 k-mesh, bands at 3 k-points): 2.5 min on 16 vCPUs (AMD EPYC).", "Our DFT code, r²SCAN single point (8 atoms, 60 k-points): 8 s on 4 vCPUs (AMD EPYC).", "Our DFT code, HSE06 single point with band energies (8 atoms, 5×5×5 k-mesh, bands at 3 k-points): 2.5 min on 16 vCPUs (AMD EPYC).", "Our DFT code, r²SCAN single point with band energies (8 atoms, 128 k-points, bands at 4 k-points): 13 s on 4 vCPUs (AMD EPYC).", "Our DFT code, r²SCAN DFPT Γ-point phonons, permittivity and Born charges with their ground state (8 atoms, 128 k-points, 432-point k-mesh for the density and further k-points of its own for the field's response): 2.4 min on 16 vCPUs (AMD EPYC).", "pydefect, finite-size charge corrections, 11 runs: 2 to 3 s each on 4 vCPUs (AMD EPYC), summing to 23 s.", "Our DFT code, DD-RSH-CAM single point of the perfect supercell for the step to the valence-band top (48 atoms, 1 k-point): 42 s on 16 vCPUs (Intel Xeon).", "Our DFT code, DD-RSH-CAM single point with band edges for the step to the valence-band top (8 atoms, 125 k-points): 41 s on 16 vCPUs (Intel Xeon).", "Its runs, timed or not, include those on the perfect crystal, and the semilocal search for the defect's structures."]}}